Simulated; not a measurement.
{"material": "amorphous Si₀.₅Zr₀.₅O₁.₂₂N₀.₅₂ on GaN", "family": "amorphous insulators on GaN and silicon carbide", "design": {"channel": "GaN", "host": "Zr", "guest": "Si", "share": 0.5, "nitrogen": 0.3}, "what": "one cell of amorphous Si₀.₅Zr₀.₅O₁.₂₂N₀.₅₂", "formula": "Zr21N22O51Si21", "method": "Quenched from the melt with the learned potential PET-MAD, which also gave the vibrations, and relaxed with its cell in r²SCAN (our DFT code). The gap with vibrations is from one snapshot, so its difference from the gap at rest is noisy. A gap is at Γ. It passes over one filled level for every 20 anions, and up to as many empty ones that are spread over fewer than ten atoms. The optical permittivity is from r²SCAN in VASP.", "check_against_measurements": {"summary": "Barriers for holes were compared with 18 photoemission values from three groups, mostly of simple oxides on GaN. A change of insulator within one group's values was 0.63 eV off, against 1.03 eV for predicting no change, but among the metal oxides alone it was hardly better than predicting no change. Barriers for electrons failed the same check (1.6 eV off, no better than no change), and oxynitrides, the interface's own dipole and the other properties are unchecked.", "properties": {"barrier for holes": {"bar": "missed, with an error in a change of 0.63 eV, where 0.5 was allowed and predicting no change gives 1.03", "least_change_taken_as_resolved": "0.65 eV"}}, "failed": {"barrier for electrons": "an error in a change of 1.63 eV, against a bar of 0.50 and 1.60 for predicting no change"}}, "known_limit": "Against 12 measured cases on GaN and SiC, ten of this method's conduction edges were within about 0.8 eV, as often high as low. MgO's was about 3 eV too low, and that of an oxide of Al and Ti 1.5 eV too high. So a change in the barrier for electrons between insulators was no better than predicting none.", "caveats": ["By our own rule, a cell is partly crystallised if its cations' strongest Bragg peak is over half a perfect crystal's. Glassy ones have 0.15 to 0.4 of it, and some lie between.", "The hybrid's gaps of these glasses can miss those of real films by about 2 eV either way. Silica's is 9.9 eV against a measured 8.9 (Afanas'ev and Stesmans, 2000), and MgO's barriers on GaN are 2.3 eV for holes and 0.1 for electrons, against a measured 1.2 and 2.8 (Supardan and colleagues, 2019)."], "quench_ps": 14.1, "partly_crystallised": false, "density_g_cm3": 3.914, "optical_permittivity_zz": 3.903, "gap_ev": {"r2scan": 3.2, "hse06": 4.107, "dielectric_dependent_pbe0": 4.916, "dielectric_dependent_pbe0_with_vibrations": 5.12}, "cations": {"Si": {"anions_around": 4.048, "median_bond_angstrom": 1.666}, "Zr": {"anions_around": 6.238, "median_bond_angstrom": 2.181}}, "largest_force_left_ev_angstrom": 0.046, "structure_from_learned_potential": {"lattice_angstrom": [[11.554, 0.0, 0.0], [0.0, 11.554, 0.0], [0.0, 0.0, 11.554]], "sites_fractional": [["Si", 0.9675, 0.4493, 0.8638], ["O", 0.0247, 0.1425, 0.0097], ["O", 0.5688, 0.7645, 0.5986], ["O", 0.5454, 0.5344, 0.4994], ["N", 0.4835, 0.1603, 0.2008], ["O", 0.2015, 0.7963, 0.3432], ["Si", 0.7774, 0.7501, 0.3659], ["Si", 0.8345, 0.5579, 0.5309], ["N", 0.4902, 0.5807, 0.7213], ["Zr", 0.6222, 0.3805, 0.5128], ["N", 0.216, 0.2958, 0.6773], ["O", 0.3727, 0.6732, 0.5231], ["Zr", 0.4695, 0.7341, 0.872], ["Zr", 0.499, 0.7944, 0.212], ["O", 0.8377, 0.8492, 0.8455], ["O", 0.8276, 0.708, 0.0035], ["O", 0.9822, 0.6101, 0.1417], ["Zr", 0.3095, 0.1862, 0.2559], ["O", 0.8184, 0.0211, 0.3073], ["O", 0.4229, 0.0231, 0.0123], ["Zr", 0.2741, 0.8552, 0.0358], ["Si", 0.1834, 0.4299, 0.2497], ["N", 0.7065, 0.2211, 0.5837], ["O", 0.0956, 0.7672, 0.5395], ["Si", 0.0552, 0.2117, 0.8903], ["Si", 0.2847, 0.2735, 0.8092], ["O", 0.9334, 0.2267, 0.4585], ["N", 0.6637, 0.8405, 0.3535], ["O", 0.0479, 0.4823, 0.7517], ["N", 0.3498, 0.143, 0.7837], ["O", 0.419, 0.8701, 0.3874], ["N", 0.6175, 0.066, 0.3822], ["O", 0.4152, 0.1913, 0.4123], ["O", 0.9439, 0.6087, 0.5975], ["Zr", 0.3386, 0.1769, 0.58], ["Zr", 0.5498, 0.929, 0.4941], ["O", 0.5095, 0.4899, 0.0945], ["N", 0.4325, 0.7521, 0.04], ["O", 0.0568, 0.3778, 0.5692], ["Si", 0.1502, 0.4285, 0.6654], ["Si", 0.1546, 0.0487, 0.4553], ["O", 0.2504, 0.0221, 0.3535], ["Zr", 0.2238, 0.9927, 0.7713], ["N", 0.0795, 0.1085, 0.7847], ["N", 0.3479, 0.9012, 0.1832], ["N", 0.0941, 0.9532, 0.1572], ["Zr", 0.4912, 0.0339, 0.8517], ["Si", 0.1253, 0.0608, 0.0663], ["O", 0.9087, 0.8643, 0.624], ["O", 0.8486, 0.5295, 0.8648], ["Si", 0.5391, 0.1823, 0.3369], ["Si", 0.991, 0.8554, 0.5072], ["Zr", 0.0575, 0.194, 0.6112], ["Zr", 0.2688, 0.643, 0.3885], ["O", 0.9914, 0.6924, 0.832], ["Si", 0.6228, 0.5686, 0.0754], ["N", 0.3427, 0.6069, 0.8946], ["O", 0.756, 0.5242, 0.1084], ["Zr", 0.8118, 0.1055, 0.4919], ["Zr", 0.3607, 0.5809, 0.0746], ["Si", 0.5284, 0.063, 0.0992], ["O", 0.1636, 0.1932, 0.4463], ["Si", 0.2967, 0.8936, 0.3146], ["O", 0.1047, 0.8662, 0.7511], ["O", 0.1815, 0.278, 0.9069], ["O", 0.6167, 0.6823, 0.1551], ["O", 0.3668, 0.3892, 0.8185], ["N", 0.2112, 0.0446, 0.5925], ["O", 0.4992, 0.2908, 0.6106], ["N", 0.606, 0.8853, 0.842], ["N", 0.0257, 0.9838, 0.4412], ["O", 0.757, 0.6594, 0.4691], ["N", 0.6128, 0.9539, 0.1569], ["N", 0.9443, 0.3027, 0.848], ["O", 0.609, 0.3029, 0.3615], ["O", 0.6949, 0.3538, 0.8116], ["Zr", 0.0076, 0.3817, 0.3999], ["N", 0.1572, 0.5042, 0.3772], ["O", 0.3827, 0.6529, 0.2561], ["Zr", 0.9535, 0.9725, 0.7642], ["Zr", 0.9544, 0.9161, 0.2391], ["O", 0.8259, 0.0654, 0.8696], ["O", 0.1688, 0.7091, 0.0376], ["O", 0.7083, 0.9603, 0.5794], ["Zr", 0.672, 0.5144, 0.7885], ["O", 0.2183, 0.1483, 0.1228], ["O", 0.7564, 0.6772, 0.7589], ["O", 0.6148, 0.6025, 0.9349], ["O", 0.8225, 0.7136, 0.2368], ["O", 0.6146, 0.1431, 0.7717], ["N", 0.8992, 0.1074, 0.652], ["O", 0.1893, 0.9937, 0.9555], ["O", 0.9064, 0.8078, 0.3998], ["Si", 0.8455, 0.6335, 0.1228], ["Si", 0.8572, 0.6916, 0.8651], ["O", 0.6183, 0.0931, 0.9879], ["N", 0.2038, 0.5132, 0.1331], ["Zr", 0.7907, 0.2102, 0.7705], ["N", 0.4861, 0.0593, 0.601], ["Si", 0.099, 0.5868, 0.0642], ["O", 0.7423, 0.4849, 0.6133], ["Si", 0.4938, 0.6372, 0.5819], ["Si", 0.684, 0.973, 0.2861], ["Zr", 0.7072, 0.8391, 0.7051], ["Si", 0.3544, 0.5264, 0.7736], ["N", 0.2364, 0.5466, 0.6783], ["O", 0.0473, 0.498, 0.9674], ["O", 0.8609, 0.4702, 0.4238], ["O", 0.0691, 0.3443, 0.2441], ["Si", 0.5776, 0.1702, 0.638], ["O", 0.3009, 0.3524, 0.2617], ["O", 0.3611, 0.8841, 0.8375], ["Zr", 0.7395, 0.9522, 0.9779], ["Zr", 0.0809, 0.6758, 0.6883], ["O", 0.8537, 0.9291, 0.099]]}, "structure_after_r2scan": {"lattice_angstrom": [[11.5, -0.095, -0.038], [-0.095, 11.435, -0.09], [-0.038, -0.09, 11.711]], "sites_fractional": [["Si", 0.9679, 0.4521, 0.8606], ["O", 0.0266, 0.1464, 0.0079], ["O", 0.5708, 0.7628, 0.5967], ["O", 0.5356, 0.5304, 0.5046], ["N", 0.4871, 0.1608, 0.2033], ["O", 0.1964, 0.7947, 0.3383], ["Si", 0.7757, 0.7466, 0.3614], ["Si", 0.8344, 0.5554, 0.5262], ["N", 0.4888, 0.5864, 0.7242], ["Zr", 0.6186, 0.3793, 0.5157], ["N", 0.2162, 0.2961, 0.6803], ["O", 0.3688, 0.6765, 0.5275], ["Zr", 0.4697, 0.7347, 0.8778], ["Zr", 0.4996, 0.7935, 0.2147], ["O", 0.8372, 0.8504, 0.8462], ["O", 0.8268, 0.7106, 0.0013], ["O", 0.9815, 0.6125, 0.1373], ["Zr", 0.3127, 0.1854, 0.2529], ["O", 0.8191, 0.0194, 0.3098], ["O", 0.4234, 0.0206, 0.0164], ["Zr", 0.278, 0.8597, 0.0373], ["Si", 0.1846, 0.4278, 0.2466], ["N", 0.704, 0.2189, 0.5854], ["O", 0.0958, 0.7663, 0.5372], ["Si", 0.0581, 0.2142, 0.89], ["Si", 0.2881, 0.2744, 0.8091], ["O", 0.9333, 0.222, 0.4618], ["N", 0.6618, 0.8377, 0.3514], ["O", 0.0452, 0.4844, 0.7483], ["N", 0.3523, 0.1429, 0.7852], ["O", 0.415, 0.8662, 0.3878], ["N", 0.6172, 0.0642, 0.3837], ["O", 0.4169, 0.1963, 0.4114], ["O", 0.9395, 0.6132, 0.5969], ["Zr", 0.3386, 0.1798, 0.5763], ["Zr", 0.5473, 0.9261, 0.4946], ["O", 0.5074, 0.4831, 0.0899], ["N", 0.4327, 0.7535, 0.0435], ["O", 0.0606, 0.3788, 0.5686], ["Si", 0.1513, 0.4298, 0.6675], ["Si", 0.1546, 0.0489, 0.457], ["O", 0.2508, 0.0231, 0.3565], ["Zr", 0.2246, 0.9941, 0.7719], ["N", 0.0812, 0.1086, 0.7858], ["N", 0.3492, 0.9031, 0.1867], ["N", 0.0916, 0.9618, 0.1606], ["Zr", 0.4913, 0.0349, 0.8572], ["Si", 0.1247, 0.0634, 0.0648], ["O", 0.9088, 0.8645, 0.6222], ["O", 0.848, 0.5305, 0.863], ["Si", 0.5418, 0.1824, 0.3388], ["Si", 0.9904, 0.8534, 0.5066], ["Zr", 0.0574, 0.1943, 0.6129], ["Zr", 0.269, 0.6442, 0.389], ["O", 0.9914, 0.6958, 0.8304], ["Si", 0.6214, 0.5646, 0.0733], ["N", 0.3427, 0.6049, 0.8993], ["O", 0.7556, 0.5235, 0.105], ["Zr", 0.8089, 0.1029, 0.4938], ["Zr", 0.361, 0.578, 0.0761], ["Si", 0.5311, 0.063, 0.1017], ["O", 0.1644, 0.1955, 0.4498], ["Si", 0.294, 0.8931, 0.3145], ["O", 0.1051, 0.8664, 0.7458], ["O", 0.1856, 0.2821, 0.906], ["O", 0.613, 0.6774, 0.1562], ["O", 0.373, 0.3905, 0.8161], ["N", 0.209, 0.0477, 0.5941], ["O", 0.4976, 0.2892, 0.6164], ["N", 0.6044, 0.8844, 0.8434], ["N", 0.0251, 0.9826, 0.4417], ["O", 0.7541, 0.6486, 0.4558], ["N", 0.6149, 0.9543, 0.1576], ["N", 0.9474, 0.3034, 0.8458], ["O", 0.6153, 0.3033, 0.364], ["O", 0.6946, 0.3547, 0.8057], ["Zr", 0.0131, 0.3734, 0.3994], ["N", 0.1616, 0.5002, 0.3751], ["O", 0.3833, 0.6509, 0.258], ["Zr", 0.9527, 0.973, 0.763], ["Zr", 0.9542, 0.9147, 0.24], ["O", 0.8253, 0.0669, 0.8686], ["O", 0.1704, 0.7123, 0.0397], ["O", 0.7048, 0.9599, 0.5816], ["Zr", 0.669, 0.5159, 0.7873], ["O", 0.2247, 0.1503, 0.1172], ["O", 0.7545, 0.6778, 0.7596], ["O", 0.6142, 0.6004, 0.9357], ["O", 0.8238, 0.7188, 0.2314], ["O", 0.6138, 0.1385, 0.771], ["N", 0.8983, 0.1074, 0.6539], ["O", 0.1851, 0.9907, 0.9559], ["O", 0.9043, 0.8042, 0.4008], ["Si", 0.8449, 0.6359, 0.1182], ["Si", 0.857, 0.6937, 0.864], ["O", 0.6186, 0.0947, 0.9905], ["N", 0.2011, 0.513, 0.1325], ["Zr", 0.7908, 0.2099, 0.7707], ["N", 0.4813, 0.0577, 0.5968], ["Si", 0.0995, 0.5887, 0.0635], ["O", 0.7406, 0.4855, 0.6094], ["Si", 0.4892, 0.6372, 0.5855], ["Si", 0.6838, 0.9721, 0.2874], ["Zr", 0.7042, 0.8406, 0.7066], ["Si", 0.3545, 0.5284, 0.7762], ["N", 0.2375, 0.5495, 0.6826], ["O", 0.0492, 0.5014, 0.9633], ["O", 0.8688, 0.4638, 0.4254], ["O", 0.0714, 0.3375, 0.2431], ["Si", 0.5758, 0.1672, 0.6399], ["O", 0.3046, 0.3534, 0.2557], ["O", 0.3615, 0.8852, 0.8397], ["Zr", 0.7423, 0.9539, 0.9803], ["Zr", 0.0804, 0.6795, 0.6874], ["O", 0.8561, 0.934, 0.0992]]}, "run_times": ["r²SCAN and HSE06 on the channel's crystal in our DFT code (4 atoms): 11 s on 16 vCPUs (Intel Xeon).", "melt, quench and vibrations of the glass with PET-MAD, 6 runs (115 atoms): 1,240 to 1,887 s each on 4 vCPUs (Intel Xeon).", "r²SCAN relaxation of the glass in our DFT code, 6 runs (115 atoms): 171 to 528 s each on 16 vCPUs (AMD EPYC, Intel Xeon).", "levels of the glass in our DFT code, once with HSE06 and twice with dielectric-dependent PBE0, 6 runs (115 atoms): 303 to 547 s each on 16 vCPUs (Intel Xeon).", "melt and quench of the insulator on the channel with PET-MAD, 10 runs (291 atoms): 692 to 2,267 s each on 16 vCPUs (AMD EPYC, Intel Xeon).", "r²SCAN relaxation of the stack in our DFT code, 10 runs (381 atoms): 394 to 771 s each on 16 vCPUs (AMD EPYC, Intel Xeon)."]}